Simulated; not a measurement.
{"formula": "TaNb2Mn8Al", "space_group": "P3m1", "property": "electric field gradients and quadrupole couplings", "method": {"name": "r²SCAN", "program": "dft", "known_error": "In our tests on 74 crystals, none a known magnet or with a U, 83 quadrupole couplings lay typically 10% from the measured ones, but small ones can be far off, and in four salts with nearly degenerate d orbitals Fe's Mössbauer splittings were mostly 1.6 to 3 times too large."}, "notes": ["The gradients are for atoms at rest. Vzz is the tensor's principal value of largest size. A coupling is the size of eQVzz/h, for the isotope's tabulated quadrupole moment Q (Stone, IAEA, INDC(NDS)-0833, 2021). A site's number counts its element's sites in the structure's order.", "Spin–orbit coupling is left out, which can move the gradients at and beside Ta. In our tests it moved some heavy elements' by next to nothing, and Bi's in Bi₂Se₃ by over half.", "The remaining notes are on the crystal's structure and ground state.", "A non-collinear magnetic order, of which none was calculated, may be lower.", "r²SCAN can give a metal moments that are too large, or that the real one lacks, and can choose the wrong order."], "caution": "Some of these results are doubtful; see the notes after them.", "structure": {"cell": {"a": 4.971, "c": 7.929}, "sites": [["Ta", "1a", 0, 0, 0], ["Nb", "1a", 0, 0, 0.3578], ["Nb", "1b", "1/3", "2/3", 0.8548], ["Mn", "1c", "2/3", "1/3", 0.4292], ["Mn", "1c", "2/3", "1/3", 0.9298], ["Mn", "3d", 0.4952, 0.5048, 0.1786], ["Mn", "3d", 0.8387, 0.1613, 0.6763], ["Al", "1b", "1/3", "2/3", 0.4904]], "relaxed_in": "r²SCAN", "starting_structure": "a calculated one, made by putting other elements into a structure from the Materials Project or the Crystallography Open Database and relaxing it with the learned potential PET-OMat"}, "values": {"sites": {"Ta": {"Vzz_1e21_V_per_m2": -7.36, "asymmetry": 0.91, "isotope": "181Ta", "quadrupole_coupling_size_MHz": 565, "highest_NQR_line_MHz": 110}, "Nb1": {"Vzz_1e21_V_per_m2": -6.35, "asymmetry": 0.55, "isotope": "93Nb", "quadrupole_coupling_size_MHz": 49.1, "highest_NQR_line_MHz": 7.98}, "Nb2": {"Vzz_1e21_V_per_m2": -2.0, "asymmetry": 0.14, "isotope": "93Nb", "quadrupole_coupling_size_MHz": 15.5, "highest_NQR_line_MHz": 2.57}, "Mn1": {"Vzz_1e21_V_per_m2": -3.64, "asymmetry": 0.01, "isotope": "55Mn", "quadrupole_coupling_size_MHz": 29.1, "highest_NQR_line_MHz": 8.72}, "Mn2": {"Vzz_1e21_V_per_m2": -3.15, "asymmetry": 0.54, "isotope": "55Mn", "quadrupole_coupling_size_MHz": 25.2, "highest_NQR_line_MHz": 7.18}, "Mn3": {"Vzz_1e21_V_per_m2": 2.43, "asymmetry": 0.34, "isotope": "55Mn", "quadrupole_coupling_size_MHz": 19.4, "highest_NQR_line_MHz": 5.69}, "Mn4": {"Vzz_1e21_V_per_m2": 2.69, "asymmetry": 0.93, "isotope": "55Mn", "quadrupole_coupling_size_MHz": 21.5, "highest_NQR_line_MHz": 5.76}, "Al": {"Vzz_1e21_V_per_m2": 0.88, "asymmetry": 0.94, "Vzz_axis": "at right angles to c", "isotope": "27Al", "quadrupole_coupling_size_MHz": 3.11, "highest_NQR_line_MHz": 0.83}}}, "ground_state": {"method": "r²SCAN", "program": "dft", "energy_above_hull_meV_per_atom": 31, "magnetic_order": "antiferromagnetic"}, "notes_on_the_results": {"notes": ["By Löwdin's projections, Al's p orbital along the axis of Vzz holds 0.90 electrons, and the two across it 0.94 each on average. These counts move charge from anions to cations, so they compare only between sites with like neighbours, and to about 0.03 electron. In our tests an imbalance of under 0.2 electron followed the gradient poorly.", "At Ta, Nb1, Nb2, Mn1, Mn2, Mn3 and Mn4, a coarser mesh of k-points may change the gradient by up to a quarter, or by 0.04 × 10²¹ V/m² where it is small.", "The gradients are those of the magnetic state, whose order, uneven filling of the orbitals or slight distortion can give a site a gradient or an asymmetry that the structure's symmetry forbids. Where it makes a site's atoms differ, the largest is given. Vzz runs from +2.19 to +2.43 at Mn3 and from −2.42 to +2.69 at Mn4. An NQR line leaves out the hyperfine field of that order, which would split it.", "Where the asymmetry is near 1, Vzz's sign and axis say little.", "The remaining notes are on the crystal's structure and ground state.", "In its magnetic order, a distortion strains the crystal by up to 1.3% and shifts atoms by up to 0.09 Å, which is averaged out in the structure that is given."]}, "run_times": {"this_property": ["r²SCAN single point with electric field gradients, 2 runs (24 atoms, spin-polarised): 2.1 min (280 k-points) and 7.3 min (540 k-points) on 16 vCPUs (AMD EPYC).", "r²SCAN single point (24 atoms, 400 k-points, spin-polarised): 4.1 min on 16 vCPUs (AMD EPYC).", "Together these used 3.6 vCPU-hours."]}}